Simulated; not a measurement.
{"title": "Diffusion of H through ZrSi₂, as an interstitial", "series": ["H in silicides, between the sites", "Light impurities in ZrSi₂, between the sites"], "method": "Plane-wave PAW DFT in VASP 6.6.1, in a neutral periodic cell of the ideal crystal, of fixed size, with no spin–orbit coupling. The supercells have no spin, though PBEsol tested the guest's main structures for a moment. The learned potentials PET-MAD-S 1.6 and PET-OMat-S 1.0 proposed structures and shaped the optimiser's steps, and give none of the values. r²SCAN relaxed them with quicker settings: a coarse 2×2×2 k-mesh, a smearing of 0.2 eV, a cutoff of 400 eV, and softer PAW datasets, some with fewer semicore shells. Those also gave the guest's force constants, by central differences with the host held still. Its final energies are single points at 500 eV, with the recommended or harder datasets, on a 4×4×4 mesh in the coarse mesh's density (Harris's energy), extrapolated from a smearing of 0.1 eV to none. For those each structure was given any symmetry that it had within 0.1 Å, and stretched to those datasets' lattice, which was relaxed at 800 eV. r²SCAN+rVV10, PBEsol and RPBE gave single points at those structures on the coarse mesh, stretched to each one's own lattice (for r²SCAN+rVV10 only to first order, by the pressure), and take r²SCAN's correction for the mesh and its force constants. Each relaxed its own gases and elements.", "search": "Between them the potentials found 22 forms and tried 157 paths. r²SCAN's runs on those that could matter numbered 37 for single points, 5 for relaxations and 6 for searches for saddles. Each new saddle that converged was followed down to its ends. Twenty random cases were searched again, harder and from another seed but with the same potentials. They gave no path that was over 0.02 eV (1%) lower. The guest may push out a host atom that stays near, but the crystal has no other defect. In a real film, grain boundaries are often much faster than the lattice.", "definitions": "A migration barrier is the highest saddle of the lowest path found on which the guest can travel without end in those directions, over its lowest form. Directions are on the conventional cell's three axes. The diffusivity is a lone interstitial's, from harmonic transition-state theory for each hop found, summed over the crystal's network of them. It counts only the guest's own vibrations, and leaves out the host's, tunnelling, recrossing, expansion, melting and changes of phase. The theory fails where a barrier is under a few kT, and an error of 0.1 eV is 0.75 decades at 400 °C. The activation energy and D₀ are those of the tangent to ln D against 1/kT. The permeability is the interstitials' steady flux times a film's thickness, with 1 bar of each named gas on one side and no guest on the other. It assumes a dilute solution, surfaces in equilibrium with the gases, and that no compound of the guest forms, so under a reactive gas it's only a coefficient, to be scaled down to the guest's real activity. A relaxation volume is the defect's swelling of the crystal at a fixed shape: the rise in the cell's pressure times its volume, over the bulk modulus for an even scaling of the perfect crystal. A free crystal's can differ much where the crystal is anisotropic or its atoms shift under pressure, and a small one even in sign. The strain energy is roughly what the even swelling would release, and hasn't been taken off.", "known_errors": "The main method was set against measurements of hydrogen in compounds: 1 of its activation energies was off by 22% (0.10 eV too high). That had too few cases for a verdict. Any other quantity here is unchecked. In tests, a still finer mesh moved barriers by up to 0.04 eV (3%) in eight cases, harder datasets at 600 eV by up to 0.01 eV (1%) in six, and a self-consistent density by as much in five. The fine mesh's own correction can be 0.2 eV (about 10%), so the path that the coarse one chose may not be quite the lowest. The cell's size wasn't tested. Relaxation volumes come from the coarse mesh, and were up to 12% off for five interstitials, and probably about 20% for copper's vacancy, though one doubtful test gave 50%. A hop that seemed to lie well under the highest had only one single point, which can miss its top.", "host": {"name": "ZrSi₂", "structure": "ZrSi₂ type (C49)", "space_group": "Cmcm (63)", "r²SCAN lattice constants, Å": [3.688, 14.867, 3.666], "r²SCAN bulk modulus, under a uniform stretch with no relaxation, GPa": 136, "supercell": "120 sites, about 14 Å or more from their images", "formation energy, eV per atom": {"r²SCAN": -0.66, "r²SCAN+rVV10": -0.68, "PBEsol": -0.76, "RPBE": -0.63}, "r²SCAN mean Bader charges, e": {"Zr": 1.41, "Si": -0.71}}, "traps": "In r²SCAN, the Si vacancy binds this guest by 0.96 eV. In r²SCAN, the Zr vacancy binds this guest by 0.49 eV. With vacancies in equilibrium, r²SCAN has at most about 10^-1 of the guests as interstitials at 400 °C. So a measured diffusivity would be that much lower, unless the guest moves faster with vacancies, which wasn't calculated. Such traps lower the effective diffusivity, but not the steady permeation by interstitials.", "values": {"migration barrier within the (0 1 0) plane, eV": {"static": {"r²SCAN": 0.34, "r²SCAN+rVV10": 0.34, "PBEsol": 0.28, "RPBE": 0.29}, "with zero-point energies": {"r²SCAN": 0.3, "r²SCAN+rVV10": 0.3, "PBEsol": 0.23, "RPBE": 0.24}}, "migration barrier in all three dimensions, eV": {"static": {"r²SCAN": 0.66, "r²SCAN+rVV10": 0.66, "PBEsol": 0.58, "RPBE": 0.58}, "with zero-point energies": {"r²SCAN": 0.64, "r²SCAN+rVV10": 0.64, "PBEsol": 0.53, "RPBE": 0.56}}, "agreement": "r²SCAN, r²SCAN+rVV10, PBEsol and RPBE put the lowest static barrier from 0.28 to 0.34 eV, a spread of 18% of r²SCAN's value.", "diffusivity in the fastest direction": {"direction, in r²SCAN at 400 °C": "along [1 0 0]", "log₁₀ D, with D in m²/s": {"100 °C": {"r²SCAN": -10.5, "r²SCAN+rVV10": -10.5, "PBEsol": -9.3, "RPBE": -9.7}, "400 °C": {"r²SCAN": -8.5, "r²SCAN+rVV10": -8.5, "PBEsol": -7.8, "RPBE": -8.1}, "800 °C": {"r²SCAN": -7.6, "r²SCAN+rVV10": -7.6, "PBEsol": -7.2, "RPBE": -7.3}}, "activation energy at 400 °C, eV": {"r²SCAN": 0.33, "r²SCAN+rVV10": 0.33, "PBEsol": 0.25, "RPBE": 0.27}, "log₁₀ D₀ at 400 °C, with D₀ in m²/s": {"r²SCAN": -6.0, "r²SCAN+rVV10": -6.0, "PBEsol": -6.0, "RPBE": -6.0}}, "diffusivity in the slowest direction": {"direction, in r²SCAN at 400 °C": "along [0 1 0]", "log₁₀ D, with D in m²/s": {"100 °C": {"r²SCAN": -14.5, "r²SCAN+rVV10": -14.5, "PBEsol": -13.1, "RPBE": -13.4}, "400 °C": {"r²SCAN": -10.6, "r²SCAN+rVV10": -10.6, "PBEsol": -9.8, "RPBE": -10.0}, "800 °C": {"r²SCAN": -8.8, "r²SCAN+rVV10": -8.8, "PBEsol": -8.4, "RPBE": -8.4}}, "activation energy at 400 °C, eV": {"r²SCAN": 0.65, "r²SCAN+rVV10": 0.65, "PBEsol": 0.54, "RPBE": 0.56}, "log₁₀ D₀ at 400 °C, with D₀ in m²/s": {"r²SCAN": -5.7, "r²SCAN+rVV10": -5.8, "PBEsol": -5.8, "RPBE": -5.8}}, "r²SCAN's diffusivity of deuterium over that of H": {"100 °C": 0.56, "400 °C": 0.65, "800 °C": 0.68}, "log₁₀ of the permeability in the fastest direction, in atoms m⁻¹ s⁻¹": {"under H₂": {"100 °C": {"r²SCAN": 1.5, "r²SCAN+rVV10": 1.9, "PBEsol": 4.1, "RPBE": 0.7}, "400 °C": {"r²SCAN": 9.5, "r²SCAN+rVV10": 9.7, "PBEsol": 10.9, "RPBE": 9.0}, "800 °C": {"r²SCAN": 13.2, "r²SCAN+rVV10": 13.4, "PBEsol": 14.1, "RPBE": 12.9}}}}, "the lowest form, in r²SCAN": {"form": "The guest lies 1.52 Å from the nearest site, which is one of Si.", "guest's nearest atoms' distances, Å": {"Si": [1.65, 2.12], "Zr": [2.01, 2.01]}, "guest's Bader charge, e": -0.67, "guest's Bader volume, Å³": 5.1, "quanta of the guest's vibrations, meV": [62, 149, 173], "relaxation volume, Å³": 3.3, "strain energy of the fixed cell, eV": 0.0, "atoms around the guest (x y z from it, Å)": "Si -0.47 -1.58 0.00; Zr -0.45 0.69 -1.84; Zr -0.45 0.69 1.84; Si 1.42 1.57 0.00; Si 1.41 -1.46 -1.86; Si 1.41 -1.46 1.86; Si -2.31 1.54 0.00; Si -2.30 -1.44 -1.83; Si -2.30 -1.44 1.83"}, "the highest saddle for travel within the (0 1 0) plane, in r²SCAN": {"on a hop in which": "the guest moves 1.28 Å", "form": "The guest lies 1.52 Å from the nearest site, which is one of Si.", "guest's nearest atoms' distances, Å": {"Si": [1.65, 1.98], "Zr": [1.93]}, "guest's Bader charge, e": -0.66, "guest's Bader volume, Å³": 5.1, "quanta of the guest's vibrations across the path, meV": [114, 185], "relaxation volume, Å³": 3.5, "strain energy of the fixed cell, eV": 0.0, "atoms around the guest (x y z from it, Å)": "Si -1.00 -1.15 0.65; Zr -0.93 1.09 -1.29; Si 0.98 -1.08 -1.34; Si 0.92 1.97 0.54; Si 0.90 -1.05 2.39; Zr -0.94 1.09 2.39; Si 2.74 -1.06 0.54; Zr 2.75 1.09 -1.30; Si -2.78 -1.05 -1.28; Zr 0.90 -3.20 0.54; Si -2.78 1.90 0.55; Si -0.93 -1.06 -3.11"}, "the highest saddle for travel in all three dimensions, in r²SCAN": {"on a hop in which": "the guest moves 1.21 Å", "form": "The guest lies 1.6 Å from the nearest site, which is one of Si.", "guest's nearest atoms' distances, Å": {"Si": [1.7, 2.0], "Zr": [1.94, 1.96]}, "guest's Bader charge, e": -0.7, "guest's Bader volume, Å³": 4.8, "quanta of the guest's vibrations across the path, meV": [138, 194], "relaxation volume, Å³": 3.7, "strain energy of the fixed cell, eV": 0.0, "atoms around the guest (x y z from it, Å)": "Si 1.34 0.73 -0.74; Zr -0.58 1.48 1.11; Zr -0.58 -1.73 -0.71; Si 1.31 -0.98 1.15; Si -2.44 0.66 -0.72; Si -2.43 -0.89 1.12; Si 1.26 -0.86 -2.54; Zr -0.57 1.48 -2.57; Si 1.26 0.62 2.94; Zr -0.57 -1.70 2.95"}, "path": {"about": "These hops can be repeated without end, with any steps between forms that differ by under 0.35 Å, which are taken to have no barrier and aren't listed. Energies here are r²SCAN's with the quicker settings, which can be 0.1 eV or more off, over form A, which is the lowest. A form with no energy wasn't fully relaxed in DFT, and its shape may be a learned potential's.", "forms": {"A": {"energy, eV": 0.0, "form": "The guest lies 1.52 Å from the nearest site, which is one of Si.", "guest's nearest atoms' distances, Å": {"Si": [1.65, 2.12], "Zr": [2.01, 2.01]}}, "B": {"energy, eV": -0.01, "form": "The guest lies 1.47 Å from the nearest site, which is one of Si.", "guest's nearest atoms' distances, Å": {"Si": [1.62], "Zr": [2.03, 2.03]}}, "C": {"energy, eV": 0.3, "form": "The guest lies 1.46 Å from the nearest site, which is one of Si.", "guest's nearest atoms' distances, Å": {"Si": [1.66, 1.68], "Zr": [1.94]}}}, "hops": [{"from": "B", "to": "C", "in which": "the guest moves 1.28 Å", "top, eV": 0.34}, {"from": "C", "to": "A", "in which": "the guest moves 1.28 Å", "top, eV": 0.35}, {"from": "A", "to": "C", "in which": "the guest moves 1.28 Å", "top, eV": 0.35}, {"from": "C", "to": "B", "in which": "the guest moves 1.28 Å", "top, eV": 0.34}, {"from": "B", "to": "B", "top, eV": null, "note": "No saddle was shown to join these forms. The path is a learned potential's or a straight one, which DFT checked only by single points."}]}, "run_times": ["a perfect crystal, relaxed in r²SCAN in VASP, 4 runs (2 to 6 atoms): 74 to 1,151 s each on 32 vCPUs (AMD EPYC, Intel Xeon).", "a perfect crystal, relaxed in PBEsol in VASP, 3 runs (2 to 6 atoms): 35 to 1,003 s each on 32 vCPUs (AMD EPYC).", "a perfect crystal, relaxed in RPBE in VASP, 3 runs (2 to 6 atoms): 33 to 723 s each on 32 vCPUs (AMD EPYC, Intel Xeon).", "a perfect crystal, relaxed in r²SCAN+rVV10 in VASP, 3 runs (2 to 6 atoms): 77 to 1,486 s each on 32 vCPUs (AMD EPYC).", "a reference gas, relaxed in r²SCAN in VASP, with its vibrations (2 atoms): 197 s on 16 vCPUs (AMD EPYC).", "a reference gas, relaxed in PBEsol in VASP, with its vibrations (2 atoms): 195 s on 16 vCPUs (AMD EPYC).", "a reference gas, relaxed in RPBE in VASP, with its vibrations (2 atoms): 90 s on 16 vCPUs (AMD EPYC).", "a reference gas, relaxed in r²SCAN+rVV10 in VASP, with its vibrations (2 atoms): 550 s on 16 vCPUs (AMD EPYC).", "single points in r²SCAN and r²SCAN+rVV10 in VASP, with Bader charges by critic2, and r²SCAN's levels on the fine mesh, 8 runs (120 to 121 atoms): 3,557 to 9,121 s each on 32 vCPUs (AMD EPYC, Intel Xeon).", "a PBEsol single point in VASP, on the coarse mesh, 8 runs (120 to 121 atoms): 578 to 1,001 s each on 16 vCPUs (AMD EPYC, Intel Xeon).", "a RPBE single point in VASP, on the coarse mesh, 8 runs (120 to 121 atoms): 569 to 1,400 s each on 16 vCPUs (AMD EPYC, Intel Xeon).", "a search for forms and paths with the learned potential PET-MAD-S 1.6, which only proposes structures (121 atoms): 1,554 s on 8 vCPUs (AMD EPYC).", "a search for forms and paths with the learned potential PET-OMat-S 1.0, which only proposes structures (121 atoms): 819 s on 8 vCPUs (AMD EPYC).", "the choice of the next runs, with any further paths from the learned potential PET-MAD-S 1.6, 6 runs: 2 to 60 s each on 4 vCPUs (AMD EPYC, Intel Xeon).", "a r²SCAN single point in VASP, to screen a proposed structure, 37 runs (121 atoms): 532 to 1,534 s each on 16 vCPUs (AMD EPYC, Intel Xeon).", "a r²SCAN relaxation in VASP, with the guest's force constants, 5 runs (121 atoms): 2,380 to 6,564 s each on 32 vCPUs (AMD EPYC).", "a r²SCAN search for a saddle in VASP, with the guest's force constants and a descent to its ends, 6 runs (121 atoms): 3,117 to 7,261 s each on 32 vCPUs (AMD EPYC, Intel Xeon).", "PBEsol single points in VASP, with and without spin, 2 runs (121 atoms): 1,929 to 2,866 s each on 16 vCPUs (AMD EPYC)."]}